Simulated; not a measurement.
{"formula": "Ba4PdZn", "space_group": "C2/c", "property": "relaxed structure and formation energy", "method": {"name": "r²SCAN", "program": "dft", "known_error": "On alloys and other crystals with few anions or none in our tests, it missed measured formation enthalpies by 0.05 eV per atom and volumes by 1.5% on average. Its competing phases and elements may have used any of our builds. Put on one zero, their energies agreed within 0.13 meV per atom in nine of ten, but about one magnetic run in fifty ended in another state."}, "notes": ["DFT took every step of the relaxation. No distortion of lower symmetry was looked for, except any that an order of spins or orbitals brings, so the crystal may be unstable against one.", "The hull is built from a list of measured and predicted phases of these elements, in the same method. Most of those were relaxed by a learned potential and then loosely by DFT, which in a few left the potential's cell as it was.", "In our tests the cohesive energies of 22 transition metals missed by 0.4 eV per atom on average, and a compound carries its elements' errors in proportion.", "The states at the Fermi level are averaged over about 0.1 eV.", "A label such as Ba1 counts that element's sites, in the structure's order.", "The formation energy is relative to bcc Ba, fcc Pd (ferromagnetic in r²SCAN, unlike the real metal; the moments lower that metal by about 10 meV per Pd atom) and hcp Zn.", "Our list of phases has no other structure of this formula, so none was compared.", "r²SCAN can give a metal moments that are too large, or that the real one lacks, and can choose the wrong order."], "caution": "Some of these results are doubtful; see the notes after them.", "values": {"formation_energy_eV_per_atom": -0.234, "energy_above_hull_meV_per_atom": 74, "cohesive_energy_eV_per_atom": 2.52, "band_gap_eV": 0.0, "states_at_fermi_level_per_eV_per_atom": 0.74, "unenhanced_sommerfeld_coefficient_mJ_per_K2_per_mol_of_atoms": 1.76, "density_g_per_cm3": 4.45, "volume_Å3_per_atom": 44.84, "magnetic_order": "antiferromagnetic", "kind_of_order_is_decided_in_this_method": false, "net_moment_μB_per_formula_unit": 0.0, "dimensions_of_bonding": 3, "is_polar": false, "nearest_neighbours_Å": {"Ba–Pd": 3.19, "Ba–Zn": 3.44}, "neighbours": {"Ba1": "2 Pd at 3.20 and 3.22 Å (88° apart) and 2 Zn at 3.70 and 3.84 Å", "Ba2": "1 Pd at 3.19 Å and 2 Zn at 3.44 and 3.45 Å", "Pd": "6 Ba (2 at 3.19, 2 at 3.20 and 2 at 3.22 Å) [octahedron, angles 80 to 103°]", "Zn": "8 Ba at 3.44 to 3.84 Å"}, "shortest_distances_of_other_pairs_Å": {"Zn–Zn": 3.87}, "lowest_mixture_of_other_formulas": [{"formula": "Ba10Pd3", "space_group": "C2", "share_of_atoms": 0.433, "formation_energy_eV_per_atom": -0.328, "structure_is_from": "our own calculations"}, {"formula": "Ba2Zn", "space_group": "I4/mmm", "share_of_atoms": 0.3, "formation_energy_eV_per_atom": -0.149, "structure_is_from": "the Materials Project"}, {"formula": "Ba2PdZn", "space_group": "R3m", "share_of_atoms": 0.267, "formation_energy_eV_per_atom": -0.456, "structure_is_from": "OQMD"}], "energy_above_that_mixture_meV_per_atom": 74, "lower_form_from_a_second_start": {"space_group": "P-1", "cell": {"a": 8.227, "b": 8.322, "c": 8.738, "alpha": 68.05, "beta": 80.37, "gamma": 71.12}, "sites": [["Ba", "2i", 0.0076, 0.3029, 0.3888], ["Ba", "2i", 0.1315, 0.2026, 0.9376], ["Ba", "2i", 0.4096, 0.6607, 0.2657], ["Ba", "2i", 0.4438, 0.8488, 0.7209], ["Pd", "2i", 0.3014, 0.316, 0.5603], ["Zn", "2i", 0.2659, 0.5224, 0.9978]]}}, "structure": {"cell": {"a": 11.249, "b": 17.005, "c": 7.739, "beta": 133.36}, "sites": [["Ba", "8f", 0.1759, 0.1702, 0.1982], ["Ba", "8f", 0.1947, 0.4193, 0.1963], ["Pd", "4e", 0, 0.3026, 0.25], ["Zn", "4e", 0, -0.0017, 0.25]], "relaxed_in": "r²SCAN", "before_relaxation": {"source": "a calculated one from the Alexandria database", "space_group": "C2/c", "cell": {"a": 11.149, "b": 17.563, "c": 7.576, "beta": 132.51}, "sites": [["Ba", "8f", 0.1743, 0.1745, 0.1923], ["Ba", "8f", 0.1893, 0.4213, 0.191], ["Pd", "4e", 0, 0.3042, 0.25], ["Zn", "4e", 0, 0.0027, 0.25]]}}, "notes_on_the_results": {"notes": ["A second start reached a lower form with another magnetic state, so the kind of order isn't decided.", "Started from a learned potential's guess instead, DFT relaxes the crystal into another form, with space group P-1 and 43.70 Å³ per atom, which is 24 meV per atom lower, and which the energy above the hull doesn't count. That form is ferromagnetic, with moments of up to 0.20 μB within atomic spheres.", "Neighbours in that form: Ba1 has 2 Pd at 3.10 and 3.49 Å (97° apart), 2 Zn at 3.87 and 3.92 Å and 5 Ba at 3.96 to 4.36 Å. Ba2 has 1 Pd at 3.27 Å, 2 Zn at 3.42 and 3.43 Å and 5 Ba at 3.96 to 4.29 Å. Ba3 has 2 Pd at 3.12 and 3.32 Å, 2 Zn at 3.47 and 3.56 Å and 4 Ba at 3.98 to 4.21 Å. Ba4 has 2 Pd at 3.35 and 3.46 Å, 2 Zn at 3.44 and 3.58 Å and 5 Ba at 3.89 to 4.41 Å. Pd has 7 Ba at 3.10 to 3.49 Å [distorted pentagonal bipyramid]. Zn has 8 Ba at 3.42 to 3.92 Å and 1 Zn at 3.75 Å.", "The other values and the later notes are of the crystal, and not of that form."]}, "run_times": {"relaxation_and_ground_state": ["The learned potential PET-MAD, first guess at the structure, which DFT may not use (12 atoms): 18 s on 4 vCPUs (AMD EPYC).", "r²SCAN single point, 4 runs (12 atoms): from 22 s (75 k-points, light settings) to 92 s (16 k-points, spin-polarised) on 4 vCPUs (Intel Xeon), summing to 3.4 min.", "r²SCAN single point, 35 runs (spin-polarised, light settings): from 15 s (12 atoms, 75 k-points) to 6.5 min (24 atoms, 40 k-points) on 16 vCPUs, summing to 49 min.", "r²SCAN relaxation, 14 runs (spin-polarised): from 16 s (12 atoms, 32 k-points, 4 steps) to 23 min (24 atoms, 112 k-points, 17 steps) on 16 vCPUs, summing to 74 min.", "r²SCAN single point with band energies (24 atoms, 84 k-points, bands at 108 k-points, spin-polarised): 11 min on 16 vCPUs (Intel Xeon).", "Together these used 36 vCPU-hours."]}}